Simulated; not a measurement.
{"formula": "TiMo5Ga2", "space_group": "P-4m2", "property": "relaxed structure and formation energy", "method": {"name": "r²SCAN", "program": "dft", "known_error": "On alloys and other crystals with few anions or none in our tests, it missed measured formation enthalpies by 0.05 eV per atom and volumes by 1.5% on average. Its competing phases and elements may have used one too. Put on one zero, their energies agreed within 0.13 meV per atom in nine of ten, but about one magnetic run in fifty ended in another state."}, "notes": ["A learned potential took the relaxation's first steps, and DFT finished it. No distortion of lower symmetry was looked for, except any that an order of spins or orbitals brings, so the crystal may be unstable against one.", "The hull is built from a list of measured and predicted phases of these elements, in the same method. Most of those were relaxed by a learned potential and then loosely by DFT, which in a few left the potential's cell as it was.", "In our tests the cohesive energies of 22 transition metals missed by 0.4 eV per atom on average, and a compound carries its elements' errors in proportion.", "The states at the Fermi level are averaged over about 0.1 eV.", "A label such as Mo1 counts that element's sites, in the structure's order.", "The formation energy is relative to ω-Ti (lower in r²SCAN than its usual form), bcc Mo and α-Ga.", "Our list of phases has no other structure of this formula, so none was compared."], "values": {"formation_energy_eV_per_atom": -0.245, "energy_above_hull_meV_per_atom": 5, "cohesive_energy_eV_per_atom": 5.06, "band_gap_eV": 0.0, "states_at_fermi_level_per_eV_per_atom": 0.55, "unenhanced_sommerfeld_coefficient_mJ_per_K2_per_mol_of_atoms": 1.29, "density_g_per_cm3": 9.14, "volume_Å3_per_atom": 15.15, "magnetic_order": "none", "dimensions_of_bonding": 3, "is_polar": false, "nearest_neighbours_Å": {"Ti–Mo": 2.46, "Mo–Mo": 2.48, "Mo–Ga": 2.75}, "neighbours": {"Ti": "10 Mo (2 at 2.46 and 8 at 3.05 Å, the nearest two 180° apart) and 4 Ga at 2.76 Å", "Mo1": "2 Ti at 2.46 Å (180° apart), 4 Ga at 2.78 Å and 8 Mo at 3.03 Å", "Mo2": "8 Mo (2 at 2.48 to 2.49 and 6 at 2.98 to 3.05 Å), 4 Ga (2 at 2.75 and 2 at 2.78 Å) and 2 Ti at 3.05 Å", "Ga": "10 Mo (4 at 2.75 and 6 at 2.78 Å) and 2 Ti at 2.76 Å [icosahedron]"}, "lowest_mixture_of_other_formulas": [{"formula": "Mo3Ga", "space_group": "Pm-3n", "share_of_atoms": 0.706, "formation_energy_eV_per_atom": -0.187, "structure_is_from": "the Materials Project"}, {"formula": "Ti3MoGa2", "space_group": "Cmmm", "share_of_atoms": 0.221, "formation_energy_eV_per_atom": -0.488, "structure_is_from": "Alexandria"}, {"formula": "TiMo4", "space_group": "R-3m", "share_of_atoms": 0.073, "formation_energy_eV_per_atom": -0.137, "structure_is_from": "OQMD"}], "energy_above_that_mixture_meV_per_atom": 5}, "structure": {"cell": {"a": 4.968, "c": 4.91}, "sites": [["Ti", "1a", 0, 0, 0], ["Mo", "1d", 0, 0, 0.5], ["Mo", "4k", 0.2504, 0.5, 0.254], ["Ga", "2g", 0, 0.5, 0.7542]], "relaxed_in": "r²SCAN", "before_relaxation": {"source": "a calculated one from the Open Quantum Materials Database", "space_group": "P-4m2", "cell": {"a": 5, "c": 4.93}, "sites": [["Ti", "1a", 0, 0, 0], ["Mo", "1d", 0, 0, 0.5], ["Mo", "4k", 0.2504, 0.5, 0.2528], ["Ga", "2g", 0, 0.5, 0.7524]]}}, "notes_on_the_results": {"notes": ["The relaxed crystal is itself among the listed phases, one from OQMD.", "No lower state came from starting with parallel or opposed spins."]}, "run_times": {"relaxation_and_ground_state": ["The learned potential PET-MAD, first guess at the structure, which DFT may not use (8 atoms): 12 s on 4 vCPUs (AMD EPYC).", "r²SCAN single point, 10 runs: from 8 s (8 atoms, 250 k-points, light settings) to 44 s (16 atoms, 128 k-points, spin-polarised, light settings) on 4 vCPUs (AMD EPYC), summing to 3.5 min.", "r²SCAN single point (16 atoms, 128 k-points, spin-polarised, light settings): 22 s on 16 vCPUs (AMD EPYC).", "r²SCAN relaxation (8 atoms, 320 k-points, 5 steps): 19 s on 4 vCPUs (AMD EPYC).", "r²SCAN single point with band energies (8 atoms, 360 k-points, bands at 186 k-points): 27 s on 4 vCPUs (AMD EPYC).", "Together these used 24 vCPU-minutes."]}}